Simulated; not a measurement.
{"formula": "Ni2Cu3Zn3", "space_group": "Pmmm", "property": "electric field gradients and quadrupole couplings", "method": {"name": "r²SCAN", "program": "our DFT code", "known_error": "In our tests on 74 crystals, 83 quadrupole couplings of various elements lay typically 10% from the measured ones, and within 25% four times in five, though small ones can be far off."}, "notes": ["The gradients are for atoms at rest. Vzz is the tensor's principal value of largest size. A coupling is the size of eQVzz/h, for the isotope's tabulated quadrupole moment Q (Stone, IAEA, INDC(NDS)-0833, 2021). A site's number counts its element's sites in the structure's order.", "The gradient at Ni is less sure than the known error says. In our repeats of gradients over 0.3 × 10²¹ V/m² that passed our other checks, our DFT code's and VASP's sizes differed by over a quarter at 17 of 48 sites of Ni and 12 of 44 of Ir, against 4% of all others."], "caution": "Some of these results are doubtful; see the notes after them.", "values": {"sites": {"Ni": {"Vzz_1e21_V_per_m2": -1.19, "asymmetry": 0.77, "isotope": "61Ni", "quadrupole_coupling_size_MHz": 4.65, "highest_NQR_line_MHz": 2.55}, "Cu1": {"Vzz_1e21_V_per_m2": 2.41, "asymmetry": 0.93, "Vzz_axis": "along a", "isotope": "63Cu", "quadrupole_coupling_size_MHz": 12.8, "highest_NQR_line_MHz": 7.28}, "Cu2": {"Vzz_1e21_V_per_m2": 3.12, "asymmetry": 0.44, "Vzz_axis": "along c", "isotope": "63Cu", "quadrupole_coupling_size_MHz": 16.6, "highest_NQR_line_MHz": 8.55}, "Zn1": {"Vzz_1e21_V_per_m2": 1.76, "asymmetry": 0.1, "isotope": "67Zn", "quadrupole_coupling_size_MHz": 5.19, "highest_NQR_line_MHz": 1.55}, "Zn2": {"Vzz_1e21_V_per_m2": 2.73, "asymmetry": 0.46, "isotope": "67Zn", "quadrupole_coupling_size_MHz": 8.05, "highest_NQR_line_MHz": 2.33}, "Zn3": {"Vzz_1e21_V_per_m2": 3.08, "asymmetry": 0.61, "isotope": "67Zn", "quadrupole_coupling_size_MHz": 9.09, "highest_NQR_line_MHz": 2.57}}}, "structure": {"cell": {"a": 3.636, "b": 3.69, "c": 7.003}, "sites": [["Ni", "2q", 0, 0, 0.2507], ["Cu", "1e", 0, 0.5, 0], ["Cu", "2t", 0.5, 0.5, 0.2469], ["Zn", "1b", 0.5, 0, 0], ["Zn", "1d", 0.5, 0, 0.5], ["Zn", "1g", 0, 0.5, 0.5]], "relaxed_in": "r²SCAN", "starting_structure": "a calculated one from the Alexandria database"}, "ground_state": {"method": "r²SCAN", "program": "our DFT code", "energy_above_hull_meV_per_atom": 23, "magnetic_order": "none"}, "notes_on_the_results": {"notes": ["By Löwdin's projections, Cu1's d orbitals hold 9.80 electrons, and dxy + dx²−y² − (dxz + dyz)/2 − dz² is 0.00, with z along the axis of Vzz; Cu2's d orbitals hold 9.80 electrons, and dxy + dx²−y² − (dxz + dyz)/2 − dz² is −0.01, with z along the axis of Vzz. These counts move charge from anions to cations, so they compare only between sites with like neighbours, and to about 0.03 electron. A positive imbalance makes Vzz more positive, but uneven p orbitals, which aren't counted, often outweigh it.", "At Ni, Zn1, Zn2 and Zn3, a coarser mesh of k-points may change the gradient by up to a quarter, or by 0.04 × 10²¹ V/m² where it is small.", "Where the asymmetry is near 1, Vzz's sign and axis say little."]}, "run_times": {"this_property": ["Our DFT code, r²SCAN single point with electric field gradients, 2 runs (8 atoms): 20 s (2,002 k-points) and 31 s (4,180 k-points) on 16 vCPUs (AMD EPYC).", "Our DFT code, r²SCAN single point (8 atoms, 900 k-points): 42 s on 4 vCPUs (AMD EPYC).", "Together these used 16 vCPU-minutes."]}}